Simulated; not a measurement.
{"formula": "Ti5Si4", "space_group": "P4_12_12", "property": "surface energy and work function", "of": {"face": "(1 1 0)", "termination": "Ti5Si4, with 2 Si at 0.43 Å beneath it as cut"}, "method": {"name": "r²SCAN on a slab", "program": "dft", "known_error": "In our r²SCAN tests, work functions were 0.2 eV too low on average and up to 0.7 (37 faces of 16 crystals), and five elements' mean surface energies within 21% of measurement; compounds' are untested."}, "notes": ["The surface stress is rough: in our test on one face of a metal, it went from 0.8 to 1.9 N/m with the mesh and the thickness.", "The cut breaks 27.8 Ti–Si (2.51 to 2.86 Å), 13.9 Ti–Ti (2.93 to 3.37 Å) and 3.5 Si–Si (2.41 Å) bonds per nm², for the two new faces together.", "The slab is bare and stoichiometric. A learned potential (PET-OMat) chose its cut and starting positions, from which r²SCAN relaxed it. A reconstruction may have been missed, and no other thickness was tried."], "values": {"surface_energy_J_per_m2": 2.04, "work_function_eV": 4.59, "tensile_surface_stress_averaged_over_directions_N_per_m": 1.3, "outer_atoms_move_out_from_slab_middle_A": {"Ti": {"least": -0.34, "greatest": -0.07}, "Si": 0.14}}, "structure": {"cell": {"a": 6.684, "c": 12.157}, "sites": [["Ti", "4a", 0.1713, 0.1713, 0], ["Ti", "8b", 0.0028, 0.3458, 0.2178], ["Ti", "8b", 0.0041, 0.8507, 0.1219], ["Si", "8b", 0.0453, 0.3007, 0.8131], ["Si", "8b", 0.1427, 0.7946, 0.9227]], "relaxed_in": "r²SCAN", "starting_structure": "a calculated one from the Materials Project", "slab": {"atoms": 108, "thickness_A": 14.2, "surface_cell": {"a": 9.45, "b": 12.16, "gamma": 90.0}}}, "ground_state": {"method": "r²SCAN", "program": "dft", "energy_above_hull_meV_per_atom": 0, "magnetic_order": "none"}, "notes_on_the_results": {"notes": ["Another cut of this face gives 2.1 J/m²."]}, "run_times": {"this_property": ["The learned potential PET-OMat, first guess at the structure, which DFT may not use (36 atoms): 11 s on 4 vCPUs (AMD EPYC).", "The learned potential PET-OMat, screening and relaxations of candidate slabs, 4 runs: from 45 s (at most 112 atoms, 1 face) to 3.9 min (at most 200 atoms, 5 faces) on 16 vCPUs, summing to 8.5 min.", "r²SCAN relaxation in a fixed cell, 5 runs (cell with vacuum, 5 steps): from 64 s (36 atoms, 36 k-points) to 3.3 min (108 atoms, 12 k-points) on 16 vCPUs (AMD EPYC), summing to 11 min.", "r²SCAN single point, 9 runs: from 53 s (36 atoms, 486 k-points) to 3.8 min (108 atoms, 30 k-points, cell with vacuum) on 16 vCPUs (AMD EPYC), summing to 19 min.", "Together these used 10 vCPU-hours.", "These runs were for 5 cuts of its faces together."]}}